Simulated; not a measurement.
{"formula": "Rh2FeAl", "space_group": "Fm-3m", "property": "Bader charges", "method": {"name": "r²SCAN, with Bader's analysis of the density", "program": "our DFT code", "known_error": "In our tests on over 100 crystals, our DFT code's and VASP's mean charges of an element differed by 0.01 e in the median, and by about 0.3 e at most, in perchlorates, where our DFT code's match a calculation with all the electrons."}, "notes": ["A Bader charge is not an oxidation state: in a salt it's usually smaller, and in an alloy it also counts how the atoms share the space.", "Our own script averages the atoms' charges, and gives any maximum of the density on a bond between two like atoms of a non-metal or metalloid to those atoms.", "Electrons between the atoms, as in an electride, count as an atom's unless the density has a maximum there.", "The remaining notes are on the crystal's structure and ground state.", "r²SCAN can give a metal moments that are too large, or that the real one lacks, and can choose the wrong order."], "values": {"mean_charges_e": {"Rh": -1.35, "Fe": 0.73, "Al": 1.98}, "mean_basin_volumes_Å3": {"Rh": 18.9, "Fe": 10.0, "Al": 5.5}}, "structure": {"cell": {"a": 5.974}, "sites": [["Rh", "8c", 0.25, 0.25, 0.25], ["Fe", "4a", 0, 0, 0], ["Al", "4b", 0.5, 0.5, 0.5]], "relaxed_in": "r²SCAN", "starting_structure": "a calculated one from the Open Quantum Materials Database"}, "ground_state": {"method": "r²SCAN", "program": "our DFT code", "energy_above_hull_meV_per_atom": 0, "magnetic_order": "ferromagnetic"}, "run_times": {"this_property": ["Our DFT code, r²SCAN single point with Bader charges (4 atoms, 16×16×16 k-mesh, spin-polarised): 33 s on 4 vCPUs (AMD EPYC)."]}}